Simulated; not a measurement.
{"series": "Exchange of F in BF3 with a co-reactant, in the gas", "what_changes": "the co-reactant", "about": "These values are gathered from the members' own records, and the series may have further members that aren't given here. A pair of members is compared in the methods that have both. The methods disagree on it if two put it in opposite orders, each by more than any stated margin, and it's otherwise too close to tell if one is within that margin. Signs are counted likewise. A percentage is null where the mean size is within the margin. Agreement between methods doesn't show that they're right.", "quantities": [{"quantity": "the reaction's enthalpy at 298 K, in kJ/mol", "methods_and_checks": ["Single points, in Gaussian bases, on PBE0-D3(BJ) structures, with shared vibrational and spin–orbit terms. CCSD(T) is in a triple-zeta basis, with MP2's correction to quadruple zeta. A member may never have been made. The check that follows covers only the members that are marked as within it. On 30 measured exchange enthalpies (nearly all the mean, per ligand, of replacing all of a centre's halides, methyls or hydrides with HF or water), ωB97M-V is off by a mean of 5 kJ/mol (11%), and passes the marks that were set beforehand."], "members": [{"member": "NH3, which leaves NH2 on the centre and gives H–F", "ωB97M-V": 21.4, "PBE0-D3(BJ)": 18.1, "r²SCAN-D4": 24.8, "ωB97M(2)": 21.6, "CCSD(T)": 24.2}, {"member": "H2O, which leaves OH on the centre and gives H–F", "note": "It's within the check.", "ωB97M-V": 9.2, "PBE0-D3(BJ)": 7.7, "r²SCAN-D4": 10.8, "ωB97M(2)": 9.1, "CCSD(T)": 10.0}, {"member": "H2S, which leaves SH on the centre and gives H–F", "ωB97M-V": 80.4, "PBE0-D3(BJ)": 73.3, "r²SCAN-D4": 79.2, "ωB97M(2)": 78.9, "CCSD(T)": 81.8}], "agreement": {"margin": 4.0, "all methods": {"on_each_member's_sign": {"agree": 3, "disagree": 0}, "on_each_pair's_order": {"agree": 3, "disagree": 0}}, "PBE0-D3(BJ) against ωB97M-V": {"on_each_member's_sign": {"agree": 3, "disagree": 0}, "on_each_pair's_order": {"agree": 3, "disagree": 0}, "mean_difference": -3.97, "mean_absolute_difference_as_percent_of_the_mean_size": 10.7, "mean_absolute_difference_in_changes_between_members_as_percent_of_their_mean_size": 7.9}, "r²SCAN-D4 against ωB97M-V": {"on_each_member's_sign": {"agree": 3, "disagree": 0}, "on_each_pair's_order": {"agree": 3, "disagree": 0}, "mean_difference": 1.27, "mean_absolute_difference_as_percent_of_the_mean_size": 5.6, "mean_absolute_difference_in_changes_between_members_as_percent_of_their_mean_size": 6.5}, "ωB97M(2) against ωB97M-V": {"on_each_member's_sign": {"agree": 3, "disagree": 0}, "on_each_pair's_order": {"agree": 3, "disagree": 0}, "mean_difference": -0.467, "mean_absolute_difference_as_percent_of_the_mean_size": 1.6, "mean_absolute_difference_in_changes_between_members_as_percent_of_their_mean_size": 2.4}, "CCSD(T) against ωB97M-V": {"on_each_member's_sign": {"agree": 3, "disagree": 0}, "on_each_pair's_order": {"agree": 3, "disagree": 0}, "mean_difference": 1.67, "mean_absolute_difference_as_percent_of_the_mean_size": 4.5, "mean_absolute_difference_in_changes_between_members_as_percent_of_their_mean_size": 2.8}}}, {"quantity": "the saddle point's enthalpy over the separate reactants at 298 K, in kJ/mol", "methods_and_checks": ["Single points, in Gaussian bases, on PBE0-D3(BJ) structures, with shared vibrational and spin–orbit terms. CCSD(T) is in a triple-zeta basis, with MP2's correction to quadruple zeta. A member may never have been made. The check that follows covers only the members that are marked as within it. A check on 9 measured activation energies (of β-hydride elimination from alkyls of B, Al and Ga, and of the decay of SiH4, Si2H6 and GeH4) missed its marks, as only 5 gave a saddle in PBE0. With ωB97M-V added for such saddles, 9 of the same cases give one, and ωB97M-V is off by a mean of 10 kJ/mol (6.3%), and most on Si2H6, whose saddle lies under its products. Its changes between like molecules are 83% off, and too few are clear for a verdict. Any complex of the two reactants isn't calculated here. Where a Lewis acid meets a base such as NH3 or H2O, the barrier from their complex can be higher by 100 kJ/mol or more."], "members": [{"member": "NH3, which leaves NH2 on the centre and gives H–F", "ωB97M-V": 58.0, "PBE0-D3(BJ)": 50.4, "r²SCAN-D4": 48.8, "ωB97M(2)": 63.1, "CCSD(T)": 68.6}, {"member": "H2O, which leaves OH on the centre and gives H–F", "ωB97M-V": 61.5, "PBE0-D3(BJ)": 57.0, "r²SCAN-D4": 51.5, "ωB97M(2)": 67.4, "CCSD(T)": 71.0}, {"member": "H2S, which leaves SH on the centre and gives H–F", "ωB97M-V": 119.6, "PBE0-D3(BJ)": 106.0, "r²SCAN-D4": 102.1, "ωB97M(2)": 126.2, "CCSD(T)": 132.1}], "agreement": {"margin": 4.0, "all methods": {"on_each_member's_sign": {"agree": 3, "disagree": 0}, "on_each_pair's_order": {"agree": 2, "disagree": 0, "too_close_to_tell": 1}}, "PBE0-D3(BJ) against ωB97M-V": {"on_each_member's_sign": {"agree": 3, "disagree": 0}, "on_each_pair's_order": {"agree": 2, "disagree": 0, "too_close_to_tell": 1}, "mean_difference": -8.57, "mean_absolute_difference_as_percent_of_the_mean_size": 10.7, "mean_absolute_difference_in_changes_between_members_as_percent_of_their_mean_size": 14.8}, "r²SCAN-D4 against ωB97M-V": {"on_each_member's_sign": {"agree": 3, "disagree": 0}, "on_each_pair's_order": {"agree": 2, "disagree": 0, "too_close_to_tell": 1}, "mean_difference": -12.2, "mean_absolute_difference_as_percent_of_the_mean_size": 15.3, "mean_absolute_difference_in_changes_between_members_as_percent_of_their_mean_size": 13.5}, "ωB97M(2) against ωB97M-V": {"on_each_member's_sign": {"agree": 3, "disagree": 0}, "on_each_pair's_order": {"agree": 2, "disagree": 0, "too_close_to_tell": 1}, "mean_difference": 5.87, "mean_absolute_difference_as_percent_of_the_mean_size": 7.4, "mean_absolute_difference_in_changes_between_members_as_percent_of_their_mean_size": 2.4}, "CCSD(T) against ωB97M-V": {"on_each_member's_sign": {"agree": 3, "disagree": 0}, "on_each_pair's_order": {"agree": 2, "disagree": 0, "too_close_to_tell": 1}, "mean_difference": 10.9, "mean_absolute_difference_as_percent_of_the_mean_size": 13.6, "mean_absolute_difference_in_changes_between_members_as_percent_of_their_mean_size": 4.9}}}]}